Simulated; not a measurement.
{"material": "amorphous P₂Zr₂O₉ on GaAs", "family": "amorphous insulators on silicon, germanium and other cubic channels", "design": {"channel": "GaAs", "host": "Zr", "guest": "P", "share": 0.5, "nitrogen": 0}, "what": "one periodic stack of amorphous P₂Zr₂O₉ and GaAs(001), with two interfaces", "formula": "Ga48Zr20As40O102P20", "method": "A stack is periodic, with two abrupt interfaces on GaAs(001), and has no native oxide, interlayer, hydrogen or fixed charge. Both of the channel's faces end in Ga. The insulator has just enough extra anions to take the electrons of the faces' cut bonds. The insulator was melted and quenched between the faces by the learned potential PET-MAD, with every mass set to 25 u, under restraints that keep the channel whole, its back bonds free of anions, the anions apart and the film unpolarised. Then r²SCAN relaxed it for up to about eight steps at one k-point, with the channel's inner planes held, and lined up the two sides by the potentials at their atoms. The insulator's edges are medians over 6 cells of the glass alone, which PET-MAD quenched and r²SCAN relaxed. They are from PBE0 with 1/ε∞ of exact exchange, in one snapshot of PET-MAD's zero-point and 300 K vibrations. The channel's edges are HSE06's at r²SCAN's lattice, with the valence edge raised as spin–orbit coupling raises r²SCAN's. The code is our DFT code, but for the channel's lattice and spin–orbit shift and the glass's ε∞, which are VASP's.", "check_against_measurements": {"summary": "This method failed its check, against internal photoemission from one group on 12 channels and photoemission from seven groups on silicon. Between channels, a change in the insulator's conduction edge over the channel's valence edge was 0.68 eV off (root mean square), where 0.5 was allowed and predicting no change gives 0.70. A change of insulator was 0.69 eV off for electrons, against 0.64, and 0.87 for holes, against 0.92. Without silica, both were about twice as far off as predicting no change. Against internal photoemission, the conduction edges of insulators other than silica lay 0.5 eV too low on silicon, on average, and 0.5 eV too high on germanium. Barriers for holes were 0.7 eV too high on average, and Al₂O₃'s and HfO₂'s on silicon 0.9 to 2.3 eV too high. Nine of the alloy channels weren't compared, SiGe among them. The channel's gap, which the barrier for electrons subtracts, is unchecked, as are the density, the permittivity and the bonds.", "properties": {}}, "caveats": ["The potential feels no long-range field, and it sets where the ions near the interface end up, and so the interface's dipole. Melting eight pairs again in r²SCAN moved their mean barriers by up to 0.7 eV, and the standard errors leave that out.", "A stack has a gap if r²SCAN gives it over 0.3 eV at its one k-point. The others are averaged in, and the mean is unsound if they are the majority.", "By our own rule, a cell is partly crystallised if its cations' strongest Bragg peak is over half a perfect crystal's. Glassy ones have 0.15 to 0.4 of it, and some lie between.", "The hybrid's gaps of these glasses can miss those of real films by about 2 eV either way. Silica's is 9.9 eV against a measured 8.9 (Afanas'ev and Stesmans, 2000)."], "this_stack": {"electron_barrier_ev": 2.698, "hole_barrier_ev": 3.686, "r2scan_gap_at_one_k_point_ev": 1.764}, "mean_of_all_stacks": {"electron_barrier_ev": 2.627, "hole_barrier_ev": 3.757, "percent_with_a_gap": 70.0}, "partly_crystallised": false, "strongest_bragg_peak_of_the_cations": 0.284, "mean_atom_of_the_channel_faces": {"bonds_to_insulator_anions": 1.938, "bonds_to_insulator_cations": 0.0, "bonds_along_the_face": 0.0, "share_with_under_four_bonds": 0.125}, "largest_force_left_ev_angstrom": 0.079, "quench_ps": 14.4, "structure_from_learned_potential": {"lattice_angstrom": [[11.336, 0.0, 0.0], [0.0, 11.336, 0.0], [0.0, 0.0, 30.971]], "sites_fractional": [["Ga", 0.9746, 0.0028, 0.4538], ["Ga", 0.2697, 0.2578, 0.4487], ["Ga", 0.9994, 0.5304, 0.4752], ["Ga", 0.2688, 0.7809, 0.456], ["Ga", 0.4868, 0.955, 0.4664], ["Ga", 0.7992, 0.3107, 0.459], ["Ga", 0.5018, 0.5515, 0.4608], ["Ga", 0.7227, 0.7195, 0.4443], ["As", 0.1206, 0.3789, 0.4144], ["As", 0.3936, 0.1132, 0.4153], ["As", 0.1241, 0.8884, 0.4131], ["As", 0.3706, 0.6396, 0.4083], ["As", 0.6218, 0.3894, 0.4201], ["As", 0.868, 0.141, 0.4089], ["As", 0.6195, 0.8774, 0.4088], ["As", 0.8887, 0.6206, 0.4117], ["Ga", 0.0078, 0.2522, 0.3654], ["Ga", 0.2558, 0.0048, 0.3668], ["Ga", 0.003, 0.7551, 0.3667], ["Ga", 0.2468, 0.4968, 0.3666], ["Ga", 0.5089, 0.254, 0.3694], ["Ga", 0.7502, 0.0053, 0.3653], ["Ga", 0.5008, 0.7525, 0.3628], ["Ga", 0.7506, 0.4995, 0.3679], ["As", 0.125, 0.125, 0.3203], ["As", 0.375, 0.375, 0.3203], ["As", 0.125, 0.625, 0.3203], ["As", 0.375, 0.875, 0.3203], ["As", 0.625, 0.125, 0.3203], ["As", 0.875, 0.375, 0.3203], ["As", 0.625, 0.625, 0.3203], ["As", 0.875, 0.875, 0.3203], ["Ga", 0.0, 0.0, 0.2745], ["Ga", 0.25, 0.25, 0.2745], ["Ga", 0.0, 0.5, 0.2745], ["Ga", 0.25, 0.75, 0.2745], ["Ga", 0.5, 0.0, 0.2745], ["Ga", 0.75, 0.25, 0.2745], ["Ga", 0.5, 0.5, 0.2745], ["Ga", 0.75, 0.75, 0.2745], ["As", 0.125, 0.375, 0.2288], ["As", 0.375, 0.125, 0.2288], ["As", 0.125, 0.875, 0.2288], ["As", 0.375, 0.625, 0.2288], ["As", 0.625, 0.375, 0.2288], ["As", 0.875, 0.125, 0.2288], ["As", 0.625, 0.875, 0.2288], ["As", 0.875, 0.625, 0.2288], ["Ga", 0.0, 0.25, 0.183], ["Ga", 0.25, 0.0, 0.183], ["Ga", 0.0, 0.75, 0.183], ["Ga", 0.25, 0.5, 0.183], ["Ga", 0.5, 0.25, 0.183], ["Ga", 0.75, 0.0, 0.183], ["Ga", 0.5, 0.75, 0.183], ["Ga", 0.75, 0.5, 0.183], ["As", 0.125, 0.125, 0.1373], ["As", 0.375, 0.375, 0.1373], ["As", 0.125, 0.625, 0.1373], ["As", 0.375, 0.875, 0.1373], ["As", 0.625, 0.125, 0.1373], ["As", 0.875, 0.375, 0.1373], ["As", 0.625, 0.625, 0.1373], ["As", 0.875, 0.875, 0.1373], ["Ga", 0.9979, 0.007, 0.0912], ["Ga", 0.2456, 0.253, 0.0905], ["Ga", 0.0031, 0.4998, 0.0913], ["Ga", 0.2555, 0.7483, 0.0907], ["Ga", 0.4959, 0.0028, 0.0902], ["Ga", 0.7537, 0.2459, 0.092], ["Ga", 0.4996, 0.5002, 0.0925], ["Ga", 0.7488, 0.7519, 0.0918], ["As", 0.1185, 0.3737, 0.0424], ["As", 0.3734, 0.1345, 0.0446], ["As", 0.1335, 0.8851, 0.0495], ["As", 0.3879, 0.6256, 0.0425], ["As", 0.6293, 0.3764, 0.0508], ["As", 0.8788, 0.1348, 0.0418], ["As", 0.6215, 0.8732, 0.0442], ["As", 0.881, 0.6313, 0.0485], ["Ga", 0.9597, 0.2977, 0.9917], ["Ga", 0.2473, 0.0094, 0.0001], ["Ga", 0.9902, 0.7794, 0.0081], ["Ga", 0.2462, 0.5068, 0.0028], ["Ga", 0.5157, 0.252, 0.0033], ["Ga", 0.7648, 0.986, 0.0036], ["Ga", 0.5399, 0.7214, 0.9949], ["Ga", 0.7568, 0.5, 0.0069], ["O", 0.851, 0.7977, 0.551], ["Zr", 0.5244, 0.3126, 0.7426], ["Zr", 0.8849, 0.6412, 0.7046], ["P", 0.4588, 0.9891, 0.8087], ["O", 0.1318, 0.1819, 0.7609], ["O", 0.0146, 0.2499, 0.9382], ["O", 0.2752, 0.7296, 0.9316], ["O", 0.1393, 0.1008, 0.9716], ["P", 0.7562, 0.809, 0.8282], ["P", 0.9122, 0.3415, 0.6864], ["O", 0.9028, 0.4075, 0.4851], ["O", 0.9074, 0.8666, 0.4783], ["O", 0.8623, 0.0372, 0.735], ["O", 0.423, 0.8303, 0.6611], ["O", 0.0587, 0.7953, 0.9513], ["P", 0.5798, 0.5203, 0.6669], ["O", 0.0593, 0.1646, 0.6217], ["O", 0.819, 0.767, 0.6624], ["O", 0.2318, 0.8936, 0.8706], ["O", 0.2017, 0.7931, 0.6698], ["O", 0.4579, 0.8866, 0.84], ["O", 0.5964, 0.1341, 0.974], ["O", 0.645, 0.3847, 0.7885], ["O", 0.7301, 0.9979, 0.9419], ["O", 0.6244, 0.8012, 0.6038], ["O", 0.2908, 0.306, 0.5803], ["Zr", 0.1615, 0.8339, 0.7328], ["O", 0.9174, 0.4741, 0.6796], ["O", 0.6538, 0.1712, 0.8963], ["P", 0.15, 0.6931, 0.9418], ["O", 0.1263, 0.9251, 0.8018], ["O", 0.521, 0.004, 0.9121], ["P", 0.8698, 0.134, 0.5276], ["O", 0.6925, 0.578, 0.6493], ["Zr", 0.2206, 0.2997, 0.7174], ["O", 0.5217, 0.6269, 0.6894], ["P", 0.818, 0.4418, 0.8687], ["O", 0.6952, 0.476, 0.8878], ["O", 0.4521, 0.0912, 0.6393], ["O", 0.8685, 0.8695, 0.9838], ["O", 0.4688, 0.2897, 0.8182], ["O", 0.2873, 0.789, 0.5957], ["O", 0.6041, 0.4184, 0.6989], ["O", 0.8865, 0.296, 0.6373], ["O", 0.1529, 0.1311, 0.8903], ["O", 0.7707, 0.9004, 0.8641], ["P", 0.1384, 0.0669, 0.6472], ["Zr", 0.6559, 0.6423, 0.9112], ["O", 0.4996, 0.466, 0.6314], ["O", 0.4875, 0.9549, 0.7599], ["O", 0.9636, 0.3695, 0.7763], ["Zr", 0.887, 0.8831, 0.9167], ["O", 0.2327, 0.3922, 0.6627], ["O", 0.0151, 0.842, 0.8697], ["O", 0.8605, 0.0704, 0.634], ["O", 0.5703, 0.071, 0.8158], ["P", 0.0458, 0.4748, 0.778], ["O", 0.7077, 0.8676, 0.7878], ["P", 0.3256, 0.2161, 0.5467], ["O", 0.6189, 0.0485, 0.5884], ["O", 0.1617, 0.5094, 0.4909], ["O", 0.8246, 0.7069, 0.9087], ["O", 0.1386, 0.7174, 0.8277], ["Zr", 0.3902, 0.8686, 0.9085], ["Zr", 0.2493, 0.9158, 0.5541], ["O", 0.2439, 0.5452, 0.5654], ["O", 0.3456, 0.0598, 0.8109], ["Zr", 0.1658, 0.1152, 0.8221], ["P", 0.3137, 0.7622, 0.6442], ["P", 0.0726, 0.1295, 0.9295], ["P", 0.9235, 0.1767, 0.6172], ["O", 0.9877, 0.6729, 0.5076], ["O", 0.4835, 0.5374, 0.9106], ["O", 0.82, 0.2886, 0.7149], ["P", 0.42, 0.432, 0.9284], ["O", 0.9916, 0.1287, 0.8207], ["O", 0.4957, 0.3593, 0.959], ["O", 0.3705, 0.2044, 0.7296], ["O", 0.2476, 0.7063, 0.5098], ["O", 0.1672, 0.4451, 0.757], ["O", 0.3419, 0.9023, 0.488], ["P", 0.6205, 0.0775, 0.9294], ["O", 0.0302, 0.2843, 0.6985], ["O", 0.8244, 0.0217, 0.5463], ["O", 0.4559, 0.1756, 0.5617], ["O", 0.3373, 0.9445, 0.9594], ["O", 0.6595, 0.6089, 0.9765], ["O", 0.3918, 0.3383, 0.8906], ["P", 0.3603, 0.3458, 0.8409], ["Zr", 0.6927, 0.8995, 0.5573], ["Zr", 0.6807, 0.0255, 0.7553], ["O", 0.4188, 0.9638, 0.5729], ["O", 0.0692, 0.5074, 0.8245], ["O", 0.9741, 0.0377, 0.9227], ["Zr", 0.9433, 0.1907, 0.7653], ["O", 0.3387, 0.277, 0.5023], ["O", 0.6655, 0.7077, 0.8423], ["Zr", 0.4069, 0.0476, 0.704], ["O", 0.5782, 0.1473, 0.7237], ["O", 0.343, 0.4753, 0.8304], ["O", 0.6868, 0.9211, 0.6966], ["O", 0.2499, 0.1062, 0.541], ["Zr", 0.6285, 0.7651, 0.664], ["O", 0.982, 0.1125, 0.5012], ["O", 0.2589, 0.7023, 0.7504], ["O", 0.6218, 0.6447, 0.4795], ["O", 0.5988, 0.9262, 0.5067], ["O", 0.326, 0.6276, 0.6449], ["O", 0.271, 0.9641, 0.7258], ["O", 0.2297, 0.1395, 0.6708], ["O", 0.9078, 0.2107, 0.5688], ["O", 0.759, 0.1631, 0.7905], ["O", 0.5043, 0.6023, 0.7824], ["Zr", 0.9782, 0.6352, 0.8573], ["O", 0.9961, 0.5813, 0.7532], ["Zr", 0.8781, 0.9286, 0.685], ["O", 0.8701, 0.7445, 0.8167], ["P", 0.2591, 0.5707, 0.5176], ["O", 0.8262, 0.5238, 0.8277], ["O", 0.5291, 0.7634, 0.9352], ["O", 0.1434, 0.6258, 0.9854], ["Zr", 0.6572, 0.2359, 0.8341], ["O", 0.9794, 0.8021, 0.7176], ["O", 0.0976, 0.6198, 0.9061], ["O", 0.3787, 0.4181, 0.7359], ["O", 0.8436, 0.3965, 0.9774], ["O", 0.1869, 0.9916, 0.6116], ["P", 0.4871, 0.0652, 0.5928], ["P", 0.1324, 0.8445, 0.8428], ["O", 0.3837, 0.5283, 0.5036], ["Zr", 0.6696, 0.5647, 0.7907], ["O", 0.0547, 0.9992, 0.6766], ["P", 0.9561, 0.7999, 0.5197], ["O", 0.2503, 0.2775, 0.8314], ["O", 0.9222, 0.4821, 0.8946], ["O", 0.8105, 0.3129, 0.8562], ["O", 0.7744, 0.2046, 0.5051], ["Zr", 0.3224, 0.464, 0.618], ["O", 0.0677, 0.8674, 0.5354], ["Zr", 0.3399, 0.5609, 0.7714], ["O", 0.2999, 0.4581, 0.9487], ["O", 0.7441, 0.6315, 0.739]]}, "structure_after_r2scan": {"lattice_angstrom": [[11.336, 0.0, 0.0], [0.0, 11.336, 0.0], [0.0, 0.0, 30.971]], "sites_fractional": [["Ga", 0.9678, 0.9909, 0.4543], ["Ga", 0.2632, 0.2537, 0.4491], ["Ga", 0.9941, 0.5203, 0.4729], ["Ga", 0.2644, 0.7732, 0.4561], ["Ga", 0.4773, 0.9492, 0.4666], ["Ga", 0.7957, 0.3018, 0.4576], ["Ga", 0.5029, 0.5475, 0.4608], ["Ga", 0.7223, 0.7193, 0.4457], ["As", 0.1187, 0.3772, 0.4139], ["As", 0.3898, 0.1117, 0.4159], ["As", 0.1204, 0.8822, 0.4137], ["As", 0.3709, 0.6368, 0.4085], ["As", 0.6203, 0.3855, 0.4199], ["As", 0.8679, 0.1351, 0.4087], ["As", 0.618, 0.8764, 0.4101], ["As", 0.8833, 0.6185, 0.4114], ["Ga", 0.0059, 0.2502, 0.3652], ["Ga", 0.2523, 0.0022, 0.3671], ["Ga", 0.9996, 0.7514, 0.3665], ["Ga", 0.2464, 0.4956, 0.3666], ["Ga", 0.5066, 0.2527, 0.3692], ["Ga", 0.7476, 0.0026, 0.3652], ["Ga", 0.5007, 0.752, 0.3632], ["Ga", 0.7477, 0.4972, 0.3677], ["As", 0.125, 0.125, 0.3203], ["As", 0.375, 0.375, 0.3203], ["As", 0.125, 0.625, 0.3203], ["As", 0.375, 0.875, 0.3203], ["As", 0.625, 0.125, 0.3203], ["As", 0.875, 0.375, 0.3203], ["As", 0.625, 0.625, 0.3203], ["As", 0.875, 0.875, 0.3203], ["Ga", 0.0, 0.0, 0.2745], ["Ga", 0.25, 0.25, 0.2745], ["Ga", 0.0, 0.5, 0.2745], ["Ga", 0.25, 0.75, 0.2745], ["Ga", 0.5, 0.0, 0.2745], ["Ga", 0.75, 0.25, 0.2745], ["Ga", 0.5, 0.5, 0.2745], ["Ga", 0.75, 0.75, 0.2745], ["As", 0.125, 0.375, 0.2288], ["As", 0.375, 0.125, 0.2288], ["As", 0.125, 0.875, 0.2288], ["As", 0.375, 0.625, 0.2288], ["As", 0.625, 0.375, 0.2288], ["As", 0.875, 0.125, 0.2288], ["As", 0.625, 0.875, 0.2288], ["As", 0.875, 0.625, 0.2288], ["Ga", 0.0, 0.25, 0.183], ["Ga", 0.25, 0.0, 0.183], ["Ga", 0.0, 0.75, 0.183], ["Ga", 0.25, 0.5, 0.183], ["Ga", 0.5, 0.25, 0.183], ["Ga", 0.75, 0.0, 0.183], ["Ga", 0.5, 0.75, 0.183], ["Ga", 0.75, 0.5, 0.183], ["As", 0.125, 0.125, 0.1373], ["As", 0.375, 0.375, 0.1373], ["As", 0.125, 0.625, 0.1373], ["As", 0.375, 0.875, 0.1373], ["As", 0.625, 0.125, 0.1373], ["As", 0.875, 0.375, 0.1373], ["As", 0.625, 0.625, 0.1373], ["As", 0.875, 0.875, 0.1373], ["Ga", 0.9981, 0.006, 0.0909], ["Ga", 0.2458, 0.2515, 0.0906], ["Ga", 0.0038, 0.4978, 0.0914], ["Ga", 0.2544, 0.7477, 0.0911], ["Ga", 0.4957, 0.0023, 0.0902], ["Ga", 0.7533, 0.2449, 0.0916], ["Ga", 0.4987, 0.4992, 0.0923], ["Ga", 0.7483, 0.7513, 0.092], ["As", 0.1152, 0.3673, 0.0424], ["As", 0.3701, 0.13, 0.0441], ["As", 0.1305, 0.8803, 0.0489], ["As", 0.382, 0.6225, 0.0426], ["As", 0.6249, 0.3718, 0.0499], ["As", 0.8764, 0.1306, 0.041], ["As", 0.6179, 0.8694, 0.0444], ["As", 0.8782, 0.627, 0.049], ["Ga", 0.9568, 0.2912, 0.9913], ["Ga", 0.2426, 0.0051, 0.9997], ["Ga", 0.9864, 0.7725, 0.0082], ["Ga", 0.2404, 0.502, 0.0033], ["Ga", 0.512, 0.2456, 0.0024], ["Ga", 0.7617, 0.98, 0.0038], ["Ga", 0.5343, 0.7161, 0.9963], ["Ga", 0.7545, 0.4954, 0.0076], ["O", 0.84, 0.7849, 0.5509], ["Zr", 0.5103, 0.2928, 0.7426], ["Zr", 0.8713, 0.6232, 0.7037], ["P", 0.4435, 0.9762, 0.8099], ["O", 0.1154, 0.1666, 0.7606], ["O", 0.0062, 0.24, 0.9373], ["O", 0.2709, 0.7162, 0.9361], ["O", 0.1315, 0.0963, 0.9725], ["P", 0.7385, 0.7937, 0.8295], ["P", 0.8904, 0.3209, 0.6869], ["O", 0.8985, 0.3975, 0.4844], ["O", 0.8966, 0.8521, 0.4776], ["O", 0.8455, 0.0196, 0.7352], ["O", 0.4031, 0.808, 0.6628], ["O", 0.0529, 0.7858, 0.9511], ["P", 0.5571, 0.4998, 0.6675], ["O", 0.0387, 0.1457, 0.6222], ["O", 0.8, 0.7479, 0.6633], ["O", 0.2198, 0.8609, 0.8698], ["O", 0.1811, 0.7754, 0.6713], ["O", 0.4458, 0.8734, 0.8411], ["O", 0.5869, 0.1208, 0.9747], ["O", 0.6335, 0.3689, 0.7886], ["O", 0.7247, 0.9896, 0.9421], ["O", 0.6083, 0.7862, 0.6057], ["O", 0.2715, 0.2847, 0.5825], ["Zr", 0.1439, 0.813, 0.7352], ["O", 0.8926, 0.453, 0.6792], ["O", 0.6401, 0.1599, 0.8968], ["P", 0.1424, 0.6828, 0.9414], ["O", 0.1125, 0.9205, 0.8029], ["O", 0.5153, 0.9874, 0.9129], ["P", 0.8523, 0.1205, 0.5264], ["O", 0.665, 0.5615, 0.6481], ["Zr", 0.2037, 0.2813, 0.7166], ["O", 0.4988, 0.6032, 0.6919], ["P", 0.8096, 0.427, 0.8721], ["O", 0.694, 0.4617, 0.8958], ["O", 0.4358, 0.0707, 0.6407], ["O", 0.8617, 0.8593, 0.9841], ["O", 0.4543, 0.2777, 0.8174], ["O", 0.2683, 0.7707, 0.5971], ["O", 0.5894, 0.3979, 0.6983], ["O", 0.8612, 0.2703, 0.6389], ["O", 0.1429, 0.1142, 0.8905], ["O", 0.7553, 0.8844, 0.8656], ["P", 0.1194, 0.0476, 0.6469], ["Zr", 0.6473, 0.6307, 0.9128], ["O", 0.4753, 0.4435, 0.633], ["O", 0.4691, 0.9407, 0.7613], ["O", 0.9504, 0.3543, 0.7771], ["Zr", 0.877, 0.8719, 0.9172], ["O", 0.207, 0.376, 0.6628], ["O", 0.0002, 0.8314, 0.8688], ["O", 0.8414, 0.0456, 0.6328], ["O", 0.5548, 0.0583, 0.8163], ["P", 0.0337, 0.4593, 0.7777], ["O", 0.6877, 0.8529, 0.7897], ["P", 0.3086, 0.198, 0.5481], ["O", 0.6029, 0.0307, 0.5896], ["O", 0.1577, 0.5045, 0.49], ["O", 0.8195, 0.6929, 0.9087], ["O", 0.1094, 0.7108, 0.8199], ["Zr", 0.3806, 0.854, 0.9089], ["Zr", 0.2367, 0.8969, 0.5536], ["O", 0.2398, 0.532, 0.5643], ["O", 0.33, 0.0458, 0.8135], ["Zr", 0.1504, 0.1065, 0.8222], ["P", 0.2922, 0.7429, 0.6454], ["P", 0.0636, 0.1185, 0.9302], ["P", 0.9028, 0.1545, 0.6172], ["O", 0.9769, 0.6591, 0.5081], ["O", 0.4763, 0.5266, 0.909], ["O", 0.8005, 0.2704, 0.7171], ["P", 0.4128, 0.4219, 0.9276], ["O", 0.9758, 0.118, 0.8216], ["O", 0.492, 0.3469, 0.9561], ["O", 0.3538, 0.1852, 0.7301], ["O", 0.2442, 0.6993, 0.5108], ["O", 0.1545, 0.4272, 0.7568], ["O", 0.332, 0.8962, 0.4884], ["P", 0.6118, 0.0646, 0.93], ["O", 0.0092, 0.2662, 0.699], ["O", 0.8009, 0.0082, 0.5428], ["O", 0.4387, 0.1575, 0.5636], ["O", 0.3244, 0.9396, 0.9567], ["O", 0.6537, 0.6045, 0.9782], ["O", 0.3771, 0.3317, 0.8895], ["P", 0.3464, 0.3361, 0.8397], ["Zr", 0.6777, 0.8818, 0.5578], ["Zr", 0.6648, 0.0085, 0.7556], ["O", 0.4032, 0.9442, 0.5747], ["O", 0.0553, 0.4962, 0.8238], ["O", 0.9657, 0.0255, 0.9248], ["Zr", 0.9269, 0.1755, 0.7655], ["O", 0.3232, 0.2628, 0.5048], ["O", 0.6497, 0.6922, 0.8442], ["Zr", 0.3871, 0.0282, 0.7049], ["O", 0.5633, 0.1297, 0.7241], ["O", 0.3298, 0.4642, 0.827], ["O", 0.6684, 0.9006, 0.6984], ["O", 0.2349, 0.0875, 0.5415], ["Zr", 0.6075, 0.7458, 0.6652], ["O", 0.9683, 0.0983, 0.5026], ["O", 0.2497, 0.6851, 0.7491], ["O", 0.6217, 0.6407, 0.4801], ["O", 0.5821, 0.9076, 0.5084], ["O", 0.3025, 0.608, 0.6468], ["O", 0.2523, 0.9441, 0.7272], ["O", 0.2099, 0.1202, 0.6712], ["O", 0.8863, 0.1921, 0.5695], ["O", 0.7454, 0.1458, 0.7914], ["O", 0.4959, 0.5875, 0.783], ["Zr", 0.9637, 0.6233, 0.8573], ["O", 0.9839, 0.5635, 0.7516], ["Zr", 0.8605, 0.9097, 0.6853], ["O", 0.8511, 0.7287, 0.8166], ["P", 0.2557, 0.5624, 0.5167], ["O", 0.8093, 0.5098, 0.831], ["O", 0.5201, 0.7525, 0.9366], ["O", 0.1277, 0.6084, 0.9832], ["Zr", 0.6456, 0.2213, 0.8344], ["O", 0.9621, 0.7846, 0.718], ["O", 0.096, 0.6192, 0.9021], ["O", 0.366, 0.398, 0.7331], ["O", 0.842, 0.3921, 0.9782], ["O", 0.1692, 0.9732, 0.6116], ["P", 0.4712, 0.0463, 0.5941], ["P", 0.1157, 0.8316, 0.8413], ["O", 0.3798, 0.5213, 0.5024], ["Zr", 0.6601, 0.5478, 0.7908], ["O", 0.0358, 0.9804, 0.6765], ["P", 0.9447, 0.7859, 0.5193], ["O", 0.2355, 0.2679, 0.8313], ["O", 0.9207, 0.4656, 0.8944], ["O", 0.797, 0.2999, 0.8578], ["O", 0.7625, 0.1966, 0.5036], ["Zr", 0.3003, 0.4457, 0.6182], ["O", 0.0558, 0.8542, 0.5348], ["Zr", 0.3351, 0.5448, 0.767], ["O", 0.2965, 0.4486, 0.9501], ["O", 0.7303, 0.6134, 0.7381]]}, "definitions": "The barrier for holes is the channel's valence edge less the insulator's, and that for electrons is the insulator's conduction edge less the channel's. By our own rule, the glass's valence edge passes over one filled level for every 20 anions, which in oxides usually puts it 0.2 to 0.7 eV under the highest, and with nitrogen can put it further. Its conduction edge passes over up to as many empty levels that are spread over fewer than ten atoms.", "run_times": ["r²SCAN and HSE06 on the channel's crystal in our DFT code (8 atoms): 46 s on 16 vCPUs (Intel Xeon).", "melt, quench and vibrations of the glass with PET-MAD, 6 runs (104 atoms): 822 to 900 s each on 4 vCPUs (Intel Xeon).", "r²SCAN relaxation of the glass in our DFT code, 6 runs (104 atoms): 122 to 902 s each on 16 vCPUs (AMD EPYC, Intel Xeon).", "levels of the glass in our DFT code, once with HSE06 and twice with dielectric-dependent PBE0, 6 runs (104 atoms): 188 to 591 s each on 16 vCPUs (AMD EPYC, Intel Xeon).", "melt and quench of the insulator on the channel with PET-MAD, 10 runs (230 atoms): 764 to 1,260 s each on 16 vCPUs (AMD EPYC).", "r²SCAN relaxation of the stack in our DFT code, 10 runs (230 atoms): 311 to 726 s each on 16 vCPUs (AMD EPYC, Intel Xeon)."]}